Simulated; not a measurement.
{"material": "amorphous Al₅₀Si₅₀ oxynitride with 47% N", "family": "silicate glasses and oxynitrides", "design": {"base": "Si", "second": "Al", "second_percent": 50, "third": null, "third_percent": 0, "fourth": null, "fourth_percent": 0, "nitrogen": 47}, "nominal_atomic_percent": {"Al": 20.69, "N": 27.55, "O": 31.07, "Si": 20.69}, "method": "One cell of this glass, which learned potentials quenched from the melt and DFT then relaxed. One cell's values scatter about the glass's. Springs kept the hot anions from pairing. So fast a quench leaves more disorder than a real glass has, and the composition may really crystallise or unmix. VASP then calculated the cells in r²SCAN+rVV10 at one k-point, without spin. A cell counts as relaxed if no force is over 0.15 eV/Å. A learned potential proposes how the ions follow a strain or a field, and directions in which it slides are pinned. That can leave one cell's modulus a fifth too high. The moduli are Voigt's averages, an upper bound. Neighbours are counted within 1.32 times the cation's usual distance to its three nearest anions, and their means are over the cations. The mean bond length averages each kind of bond's median. The formation energy is from the elements' crystals and molecules, whose runs had their own cutoff and k-meshes, with no correction. The electrons' responses are plain r²SCAN's. The spectrum is of independent electrons on a finer mesh, with the empty bands raised by HSE06's shift. Tauc's line is fitted where α is 30,000 to 200,000 per cm, and no gap is given where it ends well below the cells' lowest transitions. The index is at 633 nm, from ε∞ in a finite field, with that spectrum's dispersion.", "check_against_measurements": {"summary": "Against measurements on dense films and bulk glasses of oxides and oxynitrides, this method's mean error, and its root-mean-square error in a change, were: density 1% low and 5% (45 cases); Young's modulus 18% low and 21% (29 cases); index 1% high and 3% (34 cases); dielectric constant κ 3% low and 37% (76 cases); Tauc gap 13% low and 23% (31 cases, and 1 with no value). Over amorphous materials of all sorts, they were 1% high and 2% for 50 bond lengths, and 1% high and 13% for 53 coordination numbers. No formation energy or thermal conductivity was compared.", "properties": {"density": {"bar": "met", "least_change_taken_as_resolved": "12%"}, "Young's modulus": {"bar": "missed, with an error in a change of 21% (23% among films), against a bar of 11% and 64% for predicting no change", "least_change_taken_as_resolved": "26%"}, "refractive index": {"bar": "missed, with an error in a change of 4.1% among films, against a bar of 3.5% and 19% for predicting no change", "least_change_taken_as_resolved": "7%"}, "dielectric constant κ": {"bar": "missed, with an error in a change of 37% (45% among films), against a bar of 15% and 90% for predicting no change", "least_change_taken_as_resolved": "57%"}, "Tauc gap": {"bar": "missed, with an error in a change of 23%, against a bar of 9% and 39% for predicting no change", "least_change_taken_as_resolved": "26%"}, "mean bond length": {"bar": "missed, with an error in a change of 2.7% among films, against a bar of 2% and 22% for predicting no change", "least_change_taken_as_resolved": "4%"}, "mean coordination number": {"bar": "missed, with an error in a change of 13% (15% among films), against a bar of 10% and 69% for predicting no change", "least_change_taken_as_resolved": "17%"}}}, "atoms_in_the_cell": {"Al": 21, "N": 29, "O": 32, "Si": 22}, "density_g_per_cm3": 3.066, "youngs_modulus_gpa": 189.824, "mean_coordination": 4.233, "mean_bond_length_angstrom": 1.781, "formation_energy_ev_per_atom": -2.11, "static_dielectric_constant": 8.759, "refractive_index": 1.852, "tauc_gap_ev": 5.206, "bulk_modulus_gpa": 135.577, "shear_modulus_gpa": 74.932, "electronic_dielectric_constant": 3.355, "hse06_gap_between_levels_at_gamma_ev": 4.3, "failures": [], "structure_from_the_learned_potential": {"cubic_cell_side_angstrom": 10.463, "positions_angstrom": {"Al": [[0.92, 0.547, 6.946], [4.098, 7.065, 5.758], [6.707, 5.212, 6.49], [8.915, 6.113, 0.979], [2.374, 4.299, 5.509], [5.477, 10.079, 8.943], [4.342, 2.808, 3.751], [2.698, 3.959, 1.636], [1.743, 6.877, 4.377], [0.212, 4.884, 2.965], [3.864, 8.401, 2.554], [5.748, 9.962, 6.26], [10.246, 1.913, 3.768], [9.387, 8.306, 10.085], [9.262, 3.088, 1.016], [3.738, 1.933, 6.85], [1.538, 7.349, 7.634], [6.387, 7.282, 8.284], [4.255, 4.635, 7.814], [7.518, 0.312, 0.669], [1.758, 6.338, 0.26]], "N": [[2.525, 7.026, 9.103], [7.56, 2.29, 1.21], [3.837, 6.951, 3.786], [7.393, 0.056, 2.409], [0.359, 8.114, 3.843], [6.028, 0.755, 10.187], [5.364, 8.095, 9.699], [2.321, 7.604, 5.967], [8.992, 5.62, 2.785], [5.659, 8.534, 2.113], [2.815, 9.721, 3.239], [0.708, 0.586, 3.0], [6.854, 9.215, 7.632], [7.61, 1.968, 6.378], [9.516, 0.489, 7.822], [8.852, 4.573, 10.452], [7.069, 2.989, 8.955], [5.285, 1.044, 7.358], [7.692, 4.411, 5.211], [7.785, 5.782, 7.963], [8.516, 2.116, 3.836], [9.443, 3.509, 7.804], [6.046, 2.316, 3.865], [1.444, 1.281, 8.82], [1.338, 5.122, 4.34], [0.199, 6.055, 7.511], [5.591, 6.054, 1.306], [8.72, 6.791, 5.466], [7.848, 7.502, 0.306]], "O": [[10.454, 7.018, 0.262], [3.48, 9.668, 9.3], [10.396, 1.752, 5.786], [2.51, 0.324, 0.812], [1.36, 5.228, 1.639], [1.414, 3.599, 6.752], [5.653, 6.665, 6.697], [9.895, 1.825, 10.454], [3.318, 5.137, 0.377], [10.445, 3.181, 2.45], [3.093, 7.857, 0.96], [6.356, 6.032, 3.866], [4.236, 8.994, 6.382], [5.211, 3.44, 0.403], [3.54, 2.899, 5.338], [4.152, 4.412, 2.914], [6.133, 9.639, 4.634], [3.446, 3.074, 8.295], [8.761, 10.021, 10.126], [9.005, 9.395, 5.72], [5.639, 3.78, 6.959], [1.215, 9.953, 5.413], [3.051, 2.147, 2.721], [0.578, 9.685, 9.945], [5.204, 5.42, 9.069], [1.215, 4.204, 9.173], [2.741, 0.576, 6.62], [2.41, 2.772, 0.398], [3.536, 5.352, 6.395], [1.503, 9.231, 7.651], [9.235, 8.15, 8.041], [8.094, 8.272, 3.461]], "Si": [[2.319, 0.693, 2.371], [2.07, 10.436, 9.779], [1.173, 9.616, 3.806], [4.995, 5.9, 2.967], [6.77, 9.217, 3.217], [6.411, 2.347, 7.515], [2.562, 9.319, 6.311], [8.537, 9.514, 7.284], [4.908, 5.02, 0.163], [6.38, 2.395, 10.424], [0.444, 4.399, 7.735], [9.254, 8.179, 4.585], [8.289, 4.257, 8.918], [10.054, 0.56, 9.531], [3.618, 8.041, 9.854], [7.272, 1.665, 2.802], [6.226, 7.608, 0.783], [9.216, 2.054, 6.917], [8.003, 5.711, 4.147], [2.08, 2.827, 9.333], [7.401, 2.8, 4.855], [9.123, 6.597, 7.145]]}}, "structure_relaxed_by_dft": {"cubic_cell_side_angstrom": 10.443, "positions_angstrom": {"Al": [[0.91, 0.544, 6.913], [4.089, 7.056, 5.75], [6.684, 5.2, 6.484], [8.917, 6.117, 0.974], [2.365, 4.281, 5.504], [5.46, 10.051, 8.927], [4.329, 2.805, 3.735], [2.685, 3.944, 1.64], [1.759, 6.854, 4.344], [0.207, 4.87, 2.961], [3.856, 8.396, 2.542], [5.733, 9.943, 6.248], [10.23, 1.921, 3.776], [9.4, 8.316, 10.061], [9.248, 3.088, 1.013], [3.73, 1.931, 6.834], [1.535, 7.337, 7.62], [6.385, 7.27, 8.271], [4.241, 4.629, 7.806], [7.499, 0.304, 0.671], [1.764, 6.319, 0.255]], "N": [[2.54, 6.987, 9.074], [7.551, 2.28, 1.203], [3.814, 6.942, 3.77], [7.405, 0.049, 2.415], [0.366, 8.092, 3.817], [5.995, 0.742, 10.186], [5.363, 8.077, 9.68], [2.308, 7.598, 5.945], [8.972, 5.609, 2.778], [5.649, 8.516, 2.108], [2.814, 9.715, 3.232], [0.697, 0.591, 2.991], [6.842, 9.203, 7.619], [7.587, 1.962, 6.366], [9.494, 0.496, 7.794], [8.843, 4.574, 10.435], [7.053, 2.976, 8.945], [5.27, 1.032, 7.358], [7.669, 4.411, 5.204], [7.765, 5.773, 7.952], [8.499, 2.121, 3.837], [9.419, 3.506, 7.789], [6.031, 2.304, 3.851], [1.427, 1.27, 8.8], [1.324, 5.102, 4.34], [0.199, 6.042, 7.502], [5.584, 6.039, 1.302], [8.712, 6.776, 5.46], [7.851, 7.505, 0.303]], "O": [[0.008, 7.018, 0.259], [3.482, 9.638, 9.27], [10.373, 1.763, 5.758], [2.506, 0.301, 0.799], [1.352, 5.222, 1.637], [1.42, 3.579, 6.757], [5.64, 6.657, 6.684], [9.901, 1.846, 10.427], [3.307, 5.118, 0.379], [10.423, 3.171, 2.441], [3.089, 7.834, 0.955], [6.338, 6.034, 3.86], [4.229, 8.97, 6.393], [5.193, 3.419, 0.415], [3.536, 2.891, 5.324], [4.143, 4.407, 2.903], [6.103, 9.619, 4.623], [3.441, 3.063, 8.29], [8.738, 10.024, 10.087], [8.99, 9.382, 5.696], [5.621, 3.766, 6.948], [1.196, 9.928, 5.404], [3.031, 2.154, 2.71], [0.561, 9.657, 9.93], [5.2, 5.403, 9.055], [1.212, 4.199, 9.168], [2.731, 0.577, 6.598], [2.406, 2.753, 0.405], [3.519, 5.343, 6.386], [1.502, 9.218, 7.65], [9.221, 8.137, 8.02], [8.062, 8.234, 3.465]], "Si": [[2.302, 0.694, 2.355], [2.062, 10.396, 9.74], [1.169, 9.603, 3.794], [4.981, 5.9, 2.957], [6.758, 9.199, 3.212], [6.392, 2.332, 7.51], [2.56, 9.299, 6.3], [8.517, 9.5, 7.26], [4.897, 4.998, 0.169], [6.361, 2.378, 10.41], [0.441, 4.389, 7.729], [9.245, 8.156, 4.569], [8.269, 4.251, 8.91], [10.038, 0.58, 9.502], [3.621, 8.01, 9.829], [7.268, 1.66, 2.798], [6.231, 7.591, 0.783], [9.193, 2.059, 6.897], [7.985, 5.706, 4.138], [2.073, 2.817, 9.32], [7.376, 2.801, 4.846], [9.105, 6.58, 7.134]]}}, "run_times": ["melt and quench on the learned potential PET-MAD-S 1.6 (with VASP's single points, to correct its pressure), 6 runs (99 to 104 atoms): 5,234 to 7,136 s each on 4 vCPUs (AMD EPYC, Intel Xeon).", "r²SCAN+rVV10 relaxation in VASP, 6 runs (99 to 104 atoms): 187 to 481 s each on 16 vCPUs (AMD EPYC, Intel Xeon).", "r²SCAN response to a field in VASP, 4 runs (99 to 104 atoms): 371 to 1,134 s each on 16 vCPUs (AMD EPYC, Intel Xeon).", "r²SCAN+rVV10 force constants in VASP, 4 runs (99 to 104 atoms): 394 to 524 s each on 16 vCPUs (AMD EPYC, Intel Xeon).", "r²SCAN+rVV10 elastic constants in VASP, 6 runs (99 to 104 atoms): 667 to 1,562 s each on 16 vCPUs (AMD EPYC, Intel Xeon).", "HSE06 levels in VASP, 4 runs (99 to 104 atoms): 104 to 363 s each on 16 vCPUs (AMD EPYC).", "r²SCAN optical spectrum in VASP, 4 runs (99 to 104 atoms): 367 to 1,193 s each on 16 vCPUs (AMD EPYC)."]}